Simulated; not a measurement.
{"formula": "KLiSO4", "space_group": "P31c", "property": "Seebeck coefficient against doping and temperature", "of": {"carriers": "holes"}, "method": {"name": "Boltzmann equation at a constant relaxation time, on r²SCAN's bands with spin–orbit coupling", "program": "The DFT code and BoltzTraP2 26.3.1", "known_error": "In our only tests with gaps over 1 eV in r²SCAN, on three oxides and TiCoSb, whose gaps reach 2.2 eV, it fell short of all 14 measured coefficients, typically by a third. Our checks add no k-points between the lines that a note describes, so a value can occasionally be off by several times what they show, above all where many bands cross near an edge, as in a supercell."}, "notes": ["Each mass is that of one parabolic band with as many holes and the same conductivity or Seebeck coefficient.", "The values without an axis are for grains of all orientations side by side.", "While one sign of carrier conducts, the coefficient depends on how the relaxation time changes with energy, and not on its length. The second set of values has scattering in proportion to the density of states, which in doped crystals missed measurements by more, nearly always falling short, and sometimes had the wrong sign.", "Doping only moves the Fermi level in the static crystal's bands, which is crude at 10²¹ per cm³. Phonon drag and polarons are left out, and whether the crystal can be so doped or so heated isn't calculated.", "The remaining notes are on the crystal's structure and ground state.", "The gap in r²SCAN is typically 20 to 30% too narrow, by our tests."], "caution": "Some of these results are doubtful; see the notes after them.", "structure": {"cell": {"a": 5.11, "c": 8.706}, "sites": [["K", "2a", 0, 0, 0], ["Li", "2b", "1/3", "2/3", 0.1872], ["S", "2b", "1/3", "2/3", 0.7984], ["O", "2b", "1/3", "2/3", 0.9685], ["O", "6c", 0.0575, 0.3945, 0.7432]], "relaxed_in": "r²SCAN", "starting_structure": "a calculated one from the Materials Project"}, "values": {"net_doping_per_cm3": [1e+18, 1e+19, 1e+20, 1e+21], "seebeck_coefficient_microvolt_per_K": {"300 K": [764, 565, 369, 184], "600 K": [834, 636, 438, 240], "900 K": [867, 668, 470, 272]}, "seebeck_coefficient_with_scattering_by_density_of_states_microvolt_per_K": {"300 K": [687, 489, 294, 126], "600 K": [791, 592, 395, 203], "900 K": [836, 638, 440, 243]}, "seebeck_coefficient_by_axis_microvolt_per_K": {"a": {"300 K": [744, 546, 349, 163], "600 K": [822, 624, 426, 230], "900 K": [867, 668, 470, 273]}, "c": {"300 K": [773, 574, 378, 193], "600 K": [839, 641, 442, 244], "900 K": [867, 668, 470, 271]}}, "conductivity_over_relaxation_time_1e18_per_ohm_m_s": {"300 K": [0.0057, 0.057, 0.57, 5.3], "600 K": [0.0042, 0.042, 0.41, 3.9], "900 K": [0.003, 0.03, 0.3, 2.9]}, "conductivity_over_relaxation_time_by_axis_1e18_per_ohm_m_s": {"a": {"300 K": [0.0028, 0.028, 0.27, 2.4], "600 K": [0.0017, 0.017, 0.17, 1.6], "900 K": [0.0012, 0.012, 0.12, 1.2]}, "c": {"300 K": [0.012, 0.12, 1.2, 11], "600 K": [0.009, 0.09, 0.89, 8.6], "900 K": [0.0066, 0.066, 0.66, 6.3]}}, "fermi_level_below_the_valence_band_top_eV": {"300 K": [-0.16, -0.1, -0.04, 0.03], "600 K": [-0.39, -0.27, -0.15, -0.02], "900 K": [-0.64, -0.46, -0.28, -0.1]}, "conductivity_mass_in_electron_masses": {"300 K": [4.9, 4.9, 5.0, 5.3], "600 K": [6.8, 6.8, 6.8, 7.2], "900 K": [9.3, 9.3, 9.4, 9.8]}, "seebeck_mass_in_electron_masses": {"300 K": [8.1, 8.1, 8.1, 8.3], "600 K": [7.0, 7.0, 7.0, 6.8], "900 K": [6.0, 6.0, 6.0, 5.8]}, "highest_power_factor_over_relaxation_time_1e10_W_per_m_K2_s": {"300 K": 18, "600 K": 23, "900 K": 21}, "doping_at_that_power_factor_per_cm3": {"300 K": 1e+21, "600 K": 1e+21, "900 K": 1e+21}, "seebeck_coefficient_at_that_power_factor_microvolt_per_K": {"300 K": 184, "600 K": 240, "900 K": 272}, "gap_of_these_bands_eV": 6.1}, "ground_state": {"method": "r²SCAN", "program": "dft", "energy_above_hull_meV_per_atom": 0, "magnetic_order": "none"}, "notes_on_the_results": {"notes": ["The bands have a gap of 6.10 eV, against a gap of 6.11 eV without spin–orbit coupling.", "Within 0.3 eV of their top, the valence bands have maxima at Γ (one valley, shared by 2 bands), at a point near k = (0.33, 0.33, 0.29) (2 valleys, in one spin–orbit branch, 0.23 eV lower), at a point near k = (0.67, −0.33, 0.06) (2 valleys, in one spin–orbit branch, 0.23 eV lower), at A (one valley, shared by 2 bands, 0.24 eV lower) and further off at other points. Here k is in the reciprocal axes of the conventional cell. Valleys with a barrier of under 15 meV between them count as one. Where the coupling parts the spins, a valley that is named for a point may lie beside it. Where two bands cross, the interpolation can make the crossing look like a valley.", "The sums count the calculated bands' states within 1.2 eV of the band edges, with BoltzTraP2's limit on the Fermi function's argument (fd._FD_XMAX) set to 60. For the second set, our script finds the mean squared velocity at each energy in bins of 0.005 meV, on up to eight randomly shifted k-meshes.", "BoltzTraP2 interpolated the bands from 217 k-points that symmetry leaves distinct, and misses further points near the edges by about 1 meV. The crystal's lattice planes lie up to 8.7 Å apart, so each k-point near a band edge was put on a line of 20 across the zone, at right angles to those planes. As a check, the sums were repeated with lines of half as many, and with a Fourier series that is smoother from one line to the next, each time with other random shifts. That changes the given tables of Seebeck coefficients and conductivities by 4% or less, with a coefficient's size taken as at least 86 μV/K and at most 500.", "The highest power factor is sought among the dopings of 10¹⁷ to 10²¹ per cm³ that give the coefficient the carriers' own sign, and leave the Fermi level within 0.5 eV of the gap. At 300, 600 and 900 K it is still rising at one of those limits."]}, "run_times": {"this_property": ["r²SCAN+SOC single point with band energies, 2 runs (14 atoms, 48 k-points): 11 s (bands at 40 k-points) and 14 s (bands at 43 k-points) on 16 vCPUs.", "r²SCAN+SOC single point with band energies (14 atoms, 48 k-points, bands at 168 k-points): 86 s on 16 vCPUs (Intel Xeon).", "BoltzTraP2, band interpolation and Boltzmann transport, 3 runs (14 atoms, 16 bands): from 26 s to 33 s (both of those: 217 irreducible k-points) on 4 vCPUs (AMD EPYC), summing to 86 s.", "BoltzTraP2, band interpolation and search for valleys (14 atoms, 16 bands, 55 irreducible k-points): 2 s on 4 vCPUs (Intel Xeon).", "Together these used 35 vCPU-minutes."]}}